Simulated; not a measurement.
{"material": "amorphous SiO₂/largely crystalline HfO₂ with an oxide layer of 50% Ac and 50% P", "family": "dipole layers between amorphous silica and largely crystalline hafnia", "design": {"dopant": "P", "codopant": "Ac", "share": 50}, "added_cations_1e14_per_cm2": {"Ac": 3.63, "P": 3.63}, "method": "Learned potentials made this structure. NEP89 quenched the two films, and PET-MAD relaxed them, and then, with every mass set to 25 u, melted the middle of the stack at 5000 K, held it at 3200 K for 4.5 ps, cooled it to 1400 K in 9 ps and then to 100 K, and relaxed it. r²SCAN at 500 eV (PAW, Γ point, dipole correction) then relaxed it for up to 12 steps, towards 0.12 eV/Å. Atoms tagged 0 stayed where the potentials put them, and those tagged 2 moved as one body. The undoped stacks' and crystalline oxides' values were calculated beforehand in the DFT code, with the same PAW files. A threshold shift is the vacuum step of a blank, which is the same stack with a layer of HfO₂, less this stack's. In trials with P alone, no chain of bonds joined the silica to the hafnia in 3 of 16 cells. The shift of such a cell is that of two separate faces with the oxide between them, and not of a bonded gate stack.", "check_against_measurements": "This method missed its check: for six elements, differences between mean shifts were 0.32 V off, where 0.25 was allowed and predicting no change gives 0.44. That supports a large change's direction, and not its size. The other quantities are unchecked. No measured shift was compared for Ac. No measured shift was compared for P.", "limits": "There is no silicon channel, gate metal or fixed charge, and the layer was put at the interface by hand. The potentials have no explicit long-range electrostatics. PET-MAD's energies favour large dipoles more than r²SCAN's do, so it probably exaggerates differences between layers. The slab's free faces can set its gap. The melt's height is fixed by an assumed volume for each oxide, which the added thickness mostly repeats.", "note": "This is one small glass. Its step scatters from glass to glass by 0.6 to 1.2 V, depending on the layer, so only the mean of many is a prediction. A state's shares are as the DFT code divides it among the atoms, and another division would give other shares.", "zero_of_the_shifts": "The blank only adds HfO₂ to HfO₂, which should shift nothing, yet its vacuum step lies 0.26 ± 0.05 V from that of the stack with no layer, for an unknown cause. So the zero of these shifts is unsure by about that much, and those from the blank were mostly more negative than the measured ones.", "threshold_shift_of_all_cells_V": {"mean": -0.328, "standard_error": 0.091, "cells": 127, "mean_from_the_stack_with_no_layer": -0.067}, "r2SCAN": {"vacuum_step_hafnia_less_silica_eV": 0.888, "slab_gap_eV": 3.032, "highest_filled_state_shares": {"O": 0.95, "Si": 0.0, "Hf": 0.05, "Ac": 0.0, "P": 0.0}, "lowest_empty_state_shares": {"O": 0.68, "Si": 0.3, "Hf": 0.0, "Ac": 0.02, "P": 0.0}, "threshold_shift_V": -1.772, "largest_force_left_eV_per_angstrom": 0.156, "dopants": {"Ac": {"effective_coordination_number": 5.45, "oxygen_bond_angstrom": 2.539, "share_of_its_oxygens_on_Si": 0.05, "share_of_its_oxygens_on_Hf": 0.67}, "P": {"effective_coordination_number": 3.98, "oxygen_bond_angstrom": 1.541, "share_of_its_oxygens_on_Si": 0.0, "share_of_its_oxygens_on_Hf": 0.69}}, "Si_O_Si_bridges": 48, "oxygens_on_one_Si": 0, "O_O_bonds": 0}, "structure_from_the_learned_potentials": {"cell_angstrom": [10.5, 10.5, 30.0], "elements": "O Si O O O O Si O O O Si O O Si O O Si Si Si O O Si O O O Si Si O Si O O O Si O O Si Si O O Si O Si O Si O O O O Si Si O O Si O O Si O O Si O O O O O O O Si O O O Si O O O Hf O O O O O Hf O O Hf O O Hf O O O Hf O O O Hf O O O Hf O Hf O O O O O O O O O O O Hf O O Hf Hf Hf O O Hf O O Hf Hf Hf Hf Hf Hf Hf O O O Hf Hf Hf O O O O O O Hf O O O O O O Ac Ac O O Ac O Ac O O O P P O O P O P O O", "tags": "010010001011001101110100101100110100100110001000000100100001011101101111112212221112112212212112212111222112122222112122222121222111111121111212111111111111111111111111", "positions_angstrom": [[7.891, 5.193, 6.232], [9.331, 1.82, 10.292], [6.822, 0.282, 7.962], [1.609, 0.13, 7.912], [1.864, 1.572, 10.207], [0.536, 1.276, 5.791], [8.693, 3.921, 6.896], [8.406, 7.182, 7.933], [3.479, 9.048, 11.89], [0.491, 7.145, 7.826], [8.807, 4.695, 10.002], [7.808, 1.71, 9.787], [2.058, 3.404, 5.282], [9.74, 7.282, 8.872], [9.662, 6.113, 10.037], [7.098, 8.917, 9.809], [4.563, 2.6, 8.171], [2.37, 7.992, 11.324], [3.277, 5.123, 11.407], [7.282, 5.001, 10.489], [5.439, 8.671, 7.665], [9.97, 9.384, 11.01], [3.94, 5.146, 5.143], [1.858, 6.798, 5.553], [3.034, 5.242, 9.802], [4.308, 0.776, 5.842], [6.027, 5.971, 10.859], [0.876, 8.728, 11.64], [6.03, 9.64, 8.816], [7.02, 7.79, 5.759], [6.033, 9.735, 12.01], [3.918, 1.094, 11.837], [7.302, 1.797, 8.228], [9.87, 8.761, 9.539], [4.41, 7.724, 5.398], [0.564, 7.515, 6.229], [7.12, 8.685, 11.413], [9.622, 7.086, 5.601], [4.414, 2.258, 5.093], [3.162, 2.244, 10.92], [9.822, 0.514, 11.194], [1.221, 1.483, 8.715], [6.127, 2.892, 8.268], [3.434, 6.524, 5.879], [4.88, 5.209, 11.733], [3.928, 3.719, 7.216], [5.436, 10.142, 5.485], [4.317, 1.161, 7.434], [8.194, 6.815, 6.353], [3.628, 3.622, 5.627], [8.135, 2.38, 6.944], [0.894, 0.877, 14.027], [0.884, 2.815, 6.211], [3.536, 6.479, 7.489], [10.136, 1.56, 8.928], [1.424, 10.497, 6.29], [8.848, 4.271, 8.457], [2.868, 0.084, 5.554], [5.616, 8.594, 6.048], [9.454, 3.387, 10.837], [0.703, 9.109, 5.972], [6.652, 7.179, 11.76], [2.816, 3.59, 11.797], [4.816, 10.171, 9.777], [10.112, 3.799, 6.123], [4.103, 2.655, 9.701], [3.642, 6.567, 9.07], [1.507, 2.741, 7.728], [5.212, 6.617, 9.59], [8.688, 8.866, 11.918], [4.581, 10.142, 11.384], [2.751, 7.791, 9.747], [6.87, 0.651, 16.372], [8.402, 8.762, 20.29], [10.11, 0.599, 23.377], [8.362, 9.983, 23.09], [0.592, 9.476, 18.459], [6.61, 9.661, 24.902], [8.361, 7.259, 22.898], [8.358, 2.01, 22.891], [1.415, 1.805, 20.608], [6.66, 6.121, 21.252], [7.548, 7.634, 17.509], [4.859, 8.513, 24.479], [6.864, 5.472, 15.94], [3.057, 0.684, 21.248], [1.359, 8.515, 24.483], [1.359, 4.736, 23.093], [8.121, 2.226, 19.88], [4.859, 9.984, 23.088], [8.359, 3.26, 24.477], [8.595, 2.946, 17.035], [8.36, 4.734, 23.091], [4.835, 7.734, 15.65], [8.36, 0.252, 20.608], [3.111, 1.968, 24.846], [3.114, 7.219, 24.855], [6.483, 0.549, 21.259], [6.61, 5.848, 23.382], [0.269, 3.444, 20.445], [6.767, 7.411, 15.724], [8.252, 0.996, 14.306], [4.857, 4.736, 23.092], [6.606, 7.22, 24.85], [6.609, 1.968, 24.845], [3.054, 5.79, 21.233], [7.423, 9.247, 14.83], [4.856, 7.26, 22.895], [10.194, 0.71, 21.239], [4.857, 2.01, 22.891], [10.106, 1.967, 24.85], [1.359, 9.985, 23.09], [3.109, 0.599, 23.376], [1.356, 7.262, 22.901], [2.323, 0.28, 17.04], [8.928, 3.724, 20.923], [8.361, 8.512, 24.481], [4.328, 3.374, 18.299], [3.108, 9.661, 24.903], [1.356, 2.012, 22.893], [4.858, 3.26, 24.477], [10.111, 9.659, 24.906], [10.107, 7.217, 24.859], [7.868, 4.776, 17.45], [10.109, 5.85, 23.385], [2.877, 7.233, 15.71], [1.358, 3.263, 24.479], [6.611, 0.597, 23.375], [3.108, 5.851, 23.384], [9.179, 8.65, 18.219], [8.309, 0.041, 18.596], [5.282, 1.458, 18.772], [10.359, 0.406, 16.563], [8.49, 6.822, 20.688], [4.788, 1.612, 20.75], [7.225, 1.725, 18.011], [6.609, 4.409, 24.904], [5.438, 3.48, 20.591], [8.811, 6.871, 14.709], [2.196, 8.91, 14.785], [3.076, 2.764, 19.801], [10.109, 4.408, 24.907], [4.88, 5.337, 20.727], [3.107, 4.409, 24.907], [0.837, 1.418, 18.686], [9.75, 5.345, 16.537], [2.526, 6.49, 12.018], [9.856, 7.047, 19.132], [8.237, 4.981, 19.507], [3.198, 0.626, 14.832], [10.352, 9.357, 14.358], [2.374, 4.121, 17.393], [0.822, 6.469, 14.901], [1.556, 5.833, 19.273], [4.346, 5.303, 18.851], [10.084, 2.5, 15.163], [3.314, 5.222, 15.267], [10.111, 7.913, 16.479], [4.118, 2.972, 16.216], [2.904, 3.925, 15.944], [7.008, 0.261, 14.885], [9.927, 5.657, 21.343], [5.661, 0.534, 14.257], [9.998, 6.582, 15.644], [2.349, 7.113, 17.512], [0.947, 0.252, 17.691], [1.933, 3.113, 15.086], [6.32, 3.595, 17.906]]}, "structure_after_r2SCAN": {"cell_angstrom": [10.5, 10.5, 30.0], "elements": "O Si O O O O Si O O O Si O O Si O O Si Si Si O O Si O O O Si Si O Si O O O Si O O Si Si O O Si O Si O Si O O O O Si Si O O Si O O Si O O Si O O O O O O O Si O O O Si O O O Hf O O O O O Hf O O Hf O O Hf O O O Hf O O O Hf O O O Hf O Hf O O O O O O O O O O O Hf O O Hf Hf Hf O O Hf O O Hf Hf Hf Hf Hf Hf Hf O O O Hf Hf Hf O O O O O O Hf O O O O O O Ac Ac O O Ac O Ac O O O P P O O P O P O O", "tags": "010010001011001101110100101100110100100110001000000100100001011101101111112212221112112212212112212111222112122222112122222121222111111121111212111111111111111111111111", "positions_angstrom": [[7.891, 5.193, 6.232], [9.342, 1.801, 10.282], [6.822, 0.282, 7.962], [1.609, 0.13, 7.912], [1.856, 1.579, 10.2], [0.536, 1.276, 5.791], [8.693, 3.921, 6.896], [8.406, 7.182, 7.933], [3.503, 8.998, 11.89], [0.491, 7.145, 7.826], [8.819, 4.687, 10.007], [7.816, 1.721, 9.774], [2.058, 3.404, 5.282], [9.74, 7.282, 8.872], [9.68, 6.097, 10.017], [7.111, 8.926, 9.796], [4.563, 2.6, 8.171], [2.384, 7.969, 11.318], [3.272, 5.101, 11.392], [7.297, 4.989, 10.497], [5.439, 8.671, 7.665], [9.993, 9.361, 11.072], [3.94, 5.146, 5.143], [1.858, 6.798, 5.553], [3.042, 5.216, 9.78], [4.308, 0.776, 5.842], [6.032, 5.957, 10.849], [0.911, 8.696, 11.59], [6.03, 9.64, 8.816], [7.02, 7.79, 5.759], [6.064, 9.764, 12.035], [3.927, 1.09, 11.8], [7.302, 1.797, 8.228], [9.847, 8.738, 9.58], [4.41, 7.724, 5.398], [0.564, 7.515, 6.229], [7.111, 8.696, 11.402], [9.622, 7.086, 5.601], [4.414, 2.258, 5.093], [3.167, 2.227, 10.923], [9.814, 0.496, 11.161], [1.221, 1.483, 8.715], [6.127, 2.892, 8.268], [3.434, 6.524, 5.879], [4.879, 5.192, 11.705], [3.928, 3.719, 7.216], [5.436, 10.142, 5.485], [4.317, 1.161, 7.434], [8.194, 6.815, 6.353], [3.628, 3.622, 5.627], [8.135, 2.38, 6.944], [-0.06, 0.327, 14.353], [0.884, 2.815, 6.211], [3.536, 6.479, 7.489], [10.132, 1.56, 8.899], [1.424, 10.497, 6.29], [8.848, 4.271, 8.457], [2.868, 0.084, 5.554], [5.616, 8.594, 6.048], [9.473, 3.375, 10.807], [0.703, 9.109, 5.972], [6.63, 7.19, 11.717], [2.805, 3.578, 11.777], [4.834, 10.138, 9.809], [10.112, 3.799, 6.123], [4.087, 2.65, 9.684], [3.658, 6.544, 9.073], [1.507, 2.741, 7.728], [5.239, 6.561, 9.544], [8.672, 8.84, 11.941], [4.584, 10.131, 11.442], [2.785, 7.77, 9.737], [5.762, 0.282, 16.707], [7.389, 8.148, 20.722], [9.176, -0.052, 23.866], [7.429, 9.332, 23.579], [-0.484, 8.91, 18.809], [5.677, 9.01, 25.39], [7.427, 6.608, 23.387], [7.424, 1.358, 23.379], [0.458, 1.162, 21.103], [5.763, 5.436, 21.745], [6.583, 6.728, 18.03], [3.925, 7.862, 24.968], [5.856, 4.826, 16.293], [2.119, 0.048, 21.736], [0.425, 7.864, 24.971], [0.425, 4.085, 23.581], [7.178, 1.618, 20.328], [3.925, 9.333, 23.576], [7.425, 2.609, 24.965], [7.624, 2.425, 17.491], [7.426, 4.083, 23.579], [3.842, 7.095, 16.121], [7.402, -0.352, 21.025], [2.177, 1.317, 25.335], [2.18, 6.568, 25.344], [5.548, -0.069, 21.739], [5.676, 5.197, 23.87], [-0.688, 2.803, 20.981], [5.764, 6.766, 16.211], [7.296, 0.324, 14.714], [3.923, 4.085, 23.58], [5.672, 6.569, 25.338], [5.675, 1.317, 25.333], [2.112, 5.143, 21.756], [6.453, 8.67, 15.515], [3.922, 6.609, 23.384], [9.238, 0.039, 21.714], [3.923, 1.358, 23.379], [9.172, 1.316, 25.338], [0.425, 9.334, 23.578], [2.175, -0.052, 23.864], [0.422, 6.611, 23.389], [1.379, -0.285, 17.588], [7.971, 3.13, 21.381], [7.427, 7.861, 24.97], [3.379, 2.804, 18.821], [2.174, 9.01, 25.391], [0.422, 1.361, 23.381], [3.924, 2.609, 24.965], [9.177, 9.008, 25.394], [9.173, 6.566, 25.347], [6.868, 4.276, 17.881], [9.175, 5.199, 23.873], [1.858, 6.671, 16.173], [0.424, 2.612, 24.967], [5.677, -0.054, 23.863], [2.174, 5.2, 23.872], [8.172, 8.0, 18.675], [7.257, -0.585, 18.988], [4.353, 0.894, 19.244], [9.453, -0.043, 16.955], [7.55, 6.213, 21.169], [3.837, 0.98, 21.22], [6.275, 1.185, 18.438], [5.675, 3.758, 25.393], [4.418, 2.881, 21.049], [7.754, 6.323, 15.036], [1.242, 8.386, 15.259], [2.105, 2.119, 20.281], [9.175, 3.757, 25.395], [3.937, 4.753, 21.235], [2.173, 3.758, 25.395], [-0.176, 0.811, 19.195], [8.733, 4.773, 16.826], [2.516, 6.456, 11.991], [8.942, 6.486, 19.629], [7.343, 4.392, 19.949], [2.217, 0.086, 15.354], [9.367, 8.85, 14.787], [1.41, 3.534, 17.929], [-0.229, 6.033, 15.233], [0.604, 5.199, 19.802], [3.366, 4.741, 19.374], [9.046, 1.983, 15.557], [2.228, 4.643, 15.771], [8.991, 7.34, 16.87], [3.157, 2.432, 16.71], [1.905, 3.339, 16.475], [6.023, -0.336, 15.314], [8.984, 5.044, 21.826], [4.74, -0.208, 14.511], [8.94, 6.044, 15.978], [1.298, 6.548, 17.943], [-0.042, -0.286, 18.13], [0.935, 2.5, 15.645], [5.364, 3.071, 18.404]]}, "run_times": ["melt and quench of 2 cells with the learned potential PET-MAD, 64 runs (168 atoms): 2,144 to 7,727 s each on 4 vCPUs (AMD EPYC, Intel Xeon).", "r²SCAN relaxation, 127 runs (168 atoms): 392 to 2,006 s each on 16 vCPUs (AMD EPYC, Intel Xeon).", "HSE06 single point, 4 runs (168 atoms): 931 to 1,715 s each on 16 vCPUs (AMD EPYC, Intel Xeon)."]}